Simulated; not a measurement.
{"material": "amorphous Fe₇₈P₁₇W₅", "nominal_atomic_percent": {"Fe": 78.0, "P": 17.0, "W": 5.0}, "how_its_cells_were_made": "The learned potential PET-OMat-S 1.0 cooled 4 melts of about 100 atoms (starting temperature 1500 to 1700 K) at 17 to 19 K/ps, with its pressure corrected to DFT's, to 45% of their starting temperature, and then to 300 K in a few ps. VASP, in r²SCAN at one k-point, with collinear spin from a ferromagnetic start, then relaxed each glass's atoms and volume at 0 K. So fast a quench leaves more disorder than a real glass has, and the composition may really crystallise or unmix.", "cell": "Number 2 of 2. One cell's values scatter about the glass's.", "atoms_in_the_cell": {"Fe": 76, "P": 16, "W": 5}, "structure": {"method": "A learned potential's quench, relaxed in r²SCAN by VASP.", "cubic_cell_side_angstrom": 10.535, "positions_angstrom": {"Fe": [[0.59, 2.67, 3.29], [0.89, 6.68, 7.45], [6.87, 5.11, 0.88], [4.77, 4.37, 1.93], [7.33, 0.08, 8.09], [7.56, 8.7, 5.92], [9.51, 3.96, 4.56], [6.14, 0.67, 0.13], [0.57, 3.98, 0.99], [4.89, 9.57, 9.31], [4.4, 2.02, 1.39], [5.41, 3.16, 5.77], [3.49, 8.27, 3.01], [8.89, 2.1, 7.61], [5.31, 9.54, 6.76], [9.75, 2.04, 1.11], [0.44, 5.41, 9.63], [7.32, 6.55, 7.25], [1.24, 7.74, 9.65], [2.71, 3.74, 10.35], [9.95, 8.76, 2.57], [6.99, 0.68, 5.6], [4.56, 7.4, 5.46], [6.45, 7.58, 4.01], [7.22, 2.58, 1.18], [1.78, 1.56, 0.91], [3.27, 9.53, 5.35], [1.78, 0.95, 5.2], [10.15, 8.64, 5.14], [2.91, 0.76, 3.08], [10.3, 6.51, 1.29], [8.29, 0.01, 1.46], [4.1, 1.49, 9.56], [1.55, 4.13, 7.74], [9.8, 0.03, 9.15], [0.07, 0.41, 3.08], [6.13, 7.36, 10.27], [1.67, 8.84, 1.43], [6.55, 2.33, 8.9], [3.74, 10.29, 0.91], [0.67, 1.23, 7.37], [6.68, 5.17, 9.06], [4.93, 6.87, 8.21], [5.13, 5.17, 4.3], [5.08, 6.72, 2.11], [2.0, 10.06, 9.65], [2.98, 5.86, 3.77], [7.26, 3.85, 7.24], [9.27, 6.52, 3.82], [2.76, 5.98, 8.96], [2.78, 3.52, 4.8], [4.43, 1.05, 5.24], [9.31, 4.96, 7.86], [8.01, 9.72, 3.75], [1.98, 7.61, 5.46], [3.16, 0.13, 7.51], [3.07, 8.22, 7.77], [6.75, 3.42, 3.42], [8.94, 4.31, 2.2], [9.75, 1.31, 5.25], [0.11, 2.85, 9.4], [3.06, 2.44, 6.88], [8.54, 1.81, 3.26], [6.08, 0.97, 2.92], [8.54, 6.54, 9.93], [0.99, 9.35, 7.31], [9.81, 8.54, 0.09], [8.68, 3.94, 9.98], [0.77, 5.44, 5.33], [7.54, 5.21, 5.25], [4.57, 5.6, 10.42], [3.15, 5.62, 6.46], [1.08, 7.22, 3.28], [2.62, 3.52, 2.4], [3.68, 7.94, 0.08], [7.6, 9.24, 10.12]], "P": [[7.11, 5.66, 3.03], [8.33, 1.54, 9.89], [6.71, 8.41, 8.22], [4.52, 2.69, 3.59], [9.31, 10.29, 6.79], [2.06, 1.88, 8.96], [5.5, 9.6, 4.32], [9.34, 6.62, 6.14], [5.23, 1.3, 7.44], [5.55, 5.38, 6.53], [0.75, 3.01, 5.84], [7.81, 2.76, 5.39], [1.55, 9.4, 3.85], [0.67, 5.03, 3.0], [5.34, 3.43, 10.4], [0.14, 10.47, 0.8]], "W": [[2.37, 6.07, 1.21], [9.28, 8.18, 8.05], [5.81, 9.21, 1.79], [7.85, 7.59, 1.72], [4.47, 4.02, 8.22]]}}, "density": {"method": "The volume that VASP's r²SCAN gave after the learned potential's quench.", "known_error": "Against 31 measured amorphous metals it was 3% high on average, and its root-mean-square error in a change was 9%.", "g_per_cm3": 8.04}}